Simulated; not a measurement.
{"step": "Si2Cl6* → 2 SiCl3*", "covered_by": "Si*, 6 in the cell, or 3.9 a nm²", "face": "NbSi₂(10-12)", "about": "Part of a network of reactions for the thermal atomic layer deposition of NbSi2 on itself. The slab was cut from the crystal at rev-vdW-DF2's lattice (a = 4.810, c = 6.607 Å), and is 7.6 Å thick, with its lowest 52% of atoms held and Si outermost. In rev-vdW-DF2 it had the lowest surface energy, by only 1 to 3%, of 24 endings of 6 low-index faces that aren't polar, each in its smallest cell, at chemical potentials midway between those of the film's equilibria with its two neighbouring solids. In rev-vdW-DF2's tests of this slab with Cl, CO and an adatom, a finer k-mesh than the energies' moved an energy of adsorption by up to 0.006 eV (0.5%), a wider cell (where the site was the same) by 0.01 eV (1.0%), and more held layers by 0.03 eV (2.5%), where the percentages are of those energies' mean size.", "method": "Plane-wave PAW DFT in our DFT code. rev-vdW-DF2 made the structures and vibrations, from starts that learned potentials proposed, and r²SCAN+rVV10, optB88-vdW and RPBE are single points on those structures. optB88-vdW is close kin to rev-vdW-DF2, so their agreement shows little. RPBE has no dispersion, so it binds large fragments too weakly, to the slab and to each other. A star marks what is adsorbed. Energies are electronic, with no zero-point energy unless they say so. PET-MAD ran with D3 dispersion. The slab is Nb27Si60, with its lowest 45 atoms held, in a cell of 1.53 nm² by 27.5 Å, with a dipole correction. Its k-mesh is 2×2 shifted for structures and 3×3 shifted for energies, which are extrapolated from a Gaussian smearing of 0.2 eV. Each energy had a search for lower electronic states. rev-vdW-DF2's also tested for a magnet, and the other methods have spin only where it found one. In a bond or a structure the slab's atoms are marked (s) and the layer's (l), and z is from the slab's highest atom under the layer alone. Atoms count as bonded within 1.22 times the sum of their covalent radii plus 0.1 Å, and hollows of different stacking aren't told apart. Wavenumbers are with the slab held still, so by the reduced mass the stretch of a bond to one of its atoms is too low, by up to about half where that atom is much the lighter. The layer is held still too, so the stretch of a heavy atom's bond to one of its light atoms can be several times too low. The layer serves as the surface. Its atoms stay near their places in the lowest arrangement found in which all touch the slab, and none of the slab's moves by over about 1.8 Å. Each energy is taken against that layer alone. Whatever the equation names is added to the whole layer. Whether such a layer would form, or last at a process's temperature, isn't tested here. Each reactant and product is at its lowest found, in a cell of its own with the whole layer. But Si2Cl6* was sought by landing the free molecule, so a lower form may lie behind a barrier. A path may pass through such a form, and the values still count from the given one.", "the_layer_alone_in_rev-vdW-DF2": {"copies_by_their_bonds": {"Si to 3 Nb and 3 Si": 3, "Si to 2 Nb and 1 Si": 1, "Si to 1 Nb and 2 Si": 1, "Si to 2 Nb and 2 Si": 1}, "contacts_of_bonding_length_between_copies": {"Si–Si": 3}, "it_rebuilds_the_face": "It moves atoms of the slab by up to about 1.4 Å."}, "search": "The learned potential PET-MAD began 36 scans and 80 guesses with the bonds half made, and refined the lowest. DFT tried 1 of its lowest paths, and a lower one may exist. Moves between sites are taken to be faster than the step.", "known_errors": ["Against 15 barriers of small molecules on Ru, Rh, Ir and NiAl, derived from measurements (three are those of functionals that match molecular beams, one of them RPBE), the mean absolute error was 0.41 eV (46% of the mean size) in rev-vdW-DF2, 0.50 (55%) in r²SCAN+rVV10, 0.35 (39%) in optB88-vdW and 0.16 (18%) in RPBE. On average rev-vdW-DF2 put the 7 from the gas 0.56 eV (77%) too low, the 5 splittings on the surface 0.29 eV (31%) too low and the 3 recombinations 0.28 eV (22%) too high. In rev-vdW-DF2, 29 differences between them of over 0.2 eV (0.87 on average) were 58% off, and 86% had the right sign. So rev-vdW-DF2 missed our pass mark (0.2 eV and 25%, with differences under 50% off and 85% right in sign). RPBE met it. Trends between faces are barely tested. No measured case had a halogen, a precursor or a large ligand, or was on Mo or a silicide.", "That check is of clean faces. Among spectators only two values were checked, water's binding among O on Ru and CO's barrier to burning among O on Rh (with 0.44 of a layer, against the measured 0.5), and the mean absolute error was 0.18 eV (20% of the mean size) in rev-vdW-DF2, 0.33 (37%) in r²SCAN+rVV10, 0.18 (21%) in optB88-vdW and 0.27 (30%) in RPBE. These are too few for a pass.", "A lower arrangement may exist. A fragment that is no step's reactant has seldom had such a start.", "Of 161 random states and tops on covered faces, a search twice as long from another seed found one lower by over 0.1 eV for 29 (18%), by 1.12 eV at most, and only a higher one for 25. It found one for 1 of the 2 that had none.", "In 14 random cases with no spin in the narrower cells, VASP's r²SCAN+rVV10 gave the saddles' heights over their two ends within 0.008 eV of this program's on average (1.0% of their mean size), and 0.04 eV at worst."], "outcome": "The top is a saddle that was converged on DFT's forces, with a negative curvature along its mode. DFT relaxations from its two sides gave the structures before and after it. Those could stop at 0.05 eV/Å, so either may be a shelf and no true minimum. It's the highest point of a path of several stages, not all of which DFT followed. The reactants are still whole on both sides of this saddle, so it only changes how they're bound. A further search went on from there towards the products, and its top lies 0.06 eV lower in rev-vdW-DF2.", "top_above_the_reactants_eV": {"covered": {"rev-vdW-DF2": 0.39, "r²SCAN+rVV10": 0.48, "optB88-vdW": 0.41, "RPBE": 0.62, "range": "0.23 eV, 48% of their mean size (0.09 eV without RPBE)"}}, "top_above_the_free_molecule_eV": {"covered": {"rev-vdW-DF2": -0.23, "r²SCAN+rVV10": -0.13, "optB88-vdW": -0.34, "RPBE": 1.13, "range": "1.47 eV, 321% of their mean size (0.21 eV without RPBE)", "signs": "differ, but only by RPBE's"}}, "top_above_the_products_eV": {"covered": {"rev-vdW-DF2": 1.98, "r²SCAN+rVV10": 2.13, "optB88-vdW": 1.96, "RPBE": 2.51, "range": "0.55 eV, 26% of their mean size (0.17 eV without RPBE)"}}, "reaction_energy_eV": {"covered": {"rev-vdW-DF2": -1.6, "r²SCAN+rVV10": -1.65, "optB88-vdW": -1.54, "RPBE": -1.89, "range": "0.35 eV, 21% of their mean size (0.11 eV without RPBE)", "signs": "agree"}, "clean": {"rev-vdW-DF2": -1.34, "r²SCAN+rVV10": -1.13, "optB88-vdW": -1.14, "RPBE": -0.58}}, "rates": {"about": "By transition-state theory, at kT/h over the highest in free energy of the top and the two sides, with no tunnelling, diffusion or count of equivalent paths. Where two fragments meet, a constant is per site, and is to be multiplied by both coverages. The adsorbate's atoms vibrate harmonically on a rigid slab, with imaginary modes and those under 50 cm⁻¹ raised to that, which understates the entropy of what is loosely bound. They leave out the layer's own vibrations and the entropy of its arrangements.", "°C": [200, 300, 400], "forward": {"rev-vdW-DF2_zero_point_change_to_the_top_eV": -0.03, "rev-vdW-DF2_prefactor_over_the_top_at_300_°C_per_s": "1.3e+12", "log10_rate_constant_per_s": {"rev-vdW-DF2": [8.3, 9.0, 9.5], "r²SCAN+rVV10": [7.2, 8.1, 8.7], "optB88-vdW": [8.0, 8.7, 9.2], "RPBE": [5.8, 6.9, 7.7], "range": [2.5, 2.1, 1.8], "range_without_RPBE": [1.1, 0.9, 0.8]}}, "backward": {"rev-vdW-DF2_zero_point_change_to_the_top_eV": -0.02, "rev-vdW-DF2_prefactor_over_the_top_at_300_°C_per_s": "1.5e+12", "log10_rate_constant_per_s": {"rev-vdW-DF2": [-8.8, -5.1, -2.5], "r²SCAN+rVV10": [-10.3, -6.4, -3.6], "optB88-vdW": [-8.5, -4.9, -2.3], "RPBE": [-14.3, -9.7, -6.4], "range": [5.8, 4.8, 4.1], "range_without_RPBE": [1.8, 1.5, 1.3]}}, "from_the_gas": {"about": "Of an ideal gas that is trapped at every collision, and then either leaves or takes this step, on 15 sites a nm².", "collisions_per_site_and_s_at_10_Pa": [4900.0, 4500.0, 4100.0], "log10_chance_per_collision": {"rev-vdW-DF2": [-2.9, -3.1, -3.3], "r²SCAN+rVV10": [-3.9, -4.0, -4.0], "optB88-vdW": [-1.7, -2.1, -2.4], "RPBE": [-17.4, -15.1, -13.5], "range": [15.7, 13.0, 11.1], "range_without_RPBE": [2.2, 1.9, 1.6]}}}, "in_rev-vdW-DF2": {"apart": {"Si2Cl6*": "no bond to the slab", "SiCl3*": "Si to 1 Si"}, "along_the_path": {"before": {"eV_against_the_top_on_the_structures_mesh": -0.38, "parting_Si2–Si5_Å": 2.37, "bonded": "no bond to the slab"}, "top": {"eV_against_the_top_on_the_structures_mesh": 0.0, "parting_Si2–Si5_Å": 2.41, "bonded": "Si to 1 Si"}, "after": {"eV_against_the_top_on_the_structures_mesh": -0.19, "parting_Si2–Si5_Å": 2.44, "bonded": "Si to 1 Si"}}, "at_the_top": {"bonds_to_the_slab_Å": {"Si2–Si(l)": [2.61]}, "own_bonds_Å": {"Cl1–Si2": 2.14, "Si2–Cl3": 2.09, "Si2–Cl4": 2.18, "Si2–Si5": 2.41, "Si5–Cl6": 2.11, "Si5–Cl7": 2.06, "Si5–Cl8": 2.09}, "bader_charge_e": -0.46, "bader_charges_e": {"Cl1": -0.7, "Si2": 1.96, "Cl3": -0.73, "Cl4": -0.72, "Si5": 1.9, "Cl6": -0.73, "Cl7": -0.71, "Cl8": -0.74}, "work_function_eV": {"the_layer_alone": 4.78, "with_it": 5.58}, "wavenumbers_cm-1": "39i 15 21 27 41 59 62 74 105 113 118 144 159 175 187 204 238 274 370 406 475 497 509 554", "structure_Å": "Cl1 0.00 0.00 5.06; Si2 -0.41 0.83 3.13; Cl3 -0.72 2.89 3.32; Cl4 1.71 0.71 2.65; Si5 -2.64 0.01 3.49; Cl6 -4.06 1.03 2.31; Cl7 -3.43 0.14 5.38; Cl8 -2.76 -2.00 2.91; Si(l) -0.69 0.58 0.54"}}, "notes": ["Si2Cl6* is taken as it lands from the gas, with no full bond from its Si to the slab. A form with one may be much lower, and may be the one in which it lands on another face.", "The clean face's top is no saddle.", "The two faces' tops are bound in unlike ways, so their difference includes a change of path.", "In RPBE the reactant lies above the free molecule at this structure, so barriers and rates from that state mean little there."], "doubts": ["Some of these results are doubtful; see the notes after them."], "notes_on_the_results": {"doubts": ["SiCl3* moves an atom of the slab or the layer by 0.91 Å, so it doesn't simply lie on the face as that was cut."]}, "run_times": ["a search for a fragment's layers with the learned potential PET-MAD (120 atoms): 4,608 s on 16 vCPUs (AMD EPYC).", "anneals by molecular dynamics, and relaxations with a learned potential, and not DFT (93 atoms): 89 s on one shared H100.", "relaxations with a learned potential, and not DFT (93 atoms): 1 s on one shared H100.", "rev-vdW-DF2 relaxation of a slab in our DFT code, 4 runs (93 atoms): 47 to 55 s each on 16 vCPUs (AMD EPYC).", "rev-vdW-DF2 single point on a slab in our DFT code, with a search for lower electronic states, 4 runs (93 to 101 atoms): 36 to 491 s each on 16 vCPUs (AMD EPYC, Intel Xeon).", "a search for a fragment's poses with the learned potential PET-MAD (101 atoms): 555 s on 16 vCPUs (AMD EPYC).", "a search for a step's saddles with the learned potential PET-MAD, 2 runs (101 atoms): 880 to 3,736 s each on 16 vCPUs (AMD EPYC, Intel Xeon).", "rev-vdW-DF2 search for a saddle and its ends in our DFT code, with the learned potential PET-MAD choosing the steps, 2 runs (101 atoms): 820 to 901 s each on 16 vCPUs (AMD EPYC, Intel Xeon).", "r²SCAN+rVV10 single point on a slab in our DFT code, with a search for lower electronic states, 2 runs (93 to 101 atoms): 255 to 295 s each on 16 vCPUs (Intel Xeon).", "optB88-vdW single point on a slab in our DFT code, with a search for lower electronic states, 2 runs (93 to 101 atoms): 49 to 106 s each on 16 vCPUs (AMD EPYC, Intel Xeon).", "RPBE single point on a slab in our DFT code, with a search for lower electronic states, 2 runs (93 to 101 atoms): 29 to 81 s each on 16 vCPUs (AMD EPYC, Intel Xeon).", "rev-vdW-DF2 force constants of an adsorbate by finite differences in our DFT code, 2 runs (101 atoms): 369 to 477 s each on 16 vCPUs (AMD EPYC)."]}